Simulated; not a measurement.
{"formula": "RaPtTeO6", "space_group": "P312", "property": "electric field gradients and quadrupole couplings", "method": {"name": "r²SCAN", "program": "dft", "known_error": "In our tests on 74 crystals, 83 quadrupole couplings of various elements lay typically 10% from the measured ones, and within 25% four times in five, though small ones can be far off."}, "notes": ["The gradients are for atoms at rest. Vzz is the tensor's principal value of largest size. A coupling is the size of eQVzz/h, for the isotope's tabulated quadrupole moment Q (Stone, IAEA, INDC(NDS)-0833, 2021).", "Spin–orbit coupling is left out, which can move the gradients at and beside Pt and Te. In our tests it moved some heavy elements' by next to nothing, and Bi's in Bi₂Se₃ by over half.", "We haven't compared a gradient at Ra with measurement, so the known error doesn't cover it.", "The remaining notes are on the crystal's structure and ground state.", "Nearly all the compounds of Ra from which the hull is built are copies of like elements' compounds, so a missing competing phase is likelier than usual.", "In our tests on compounds of Rh, Ir, Pd, Pt or Au with oxygen or a halogen, the gap in r²SCAN was typically 30 to 50% narrower than HSE06's, which may itself be too wide.", "With spin–orbit coupling a gap in r²SCAN is usually too narrow, so it needn't be nearer the real one than the gap without."], "values": {"sites": {"Ra": {"Vzz_1e21_V_per_m2": -44.3, "asymmetry": 0.0}, "Pt": {"Vzz_1e21_V_per_m2": null}, "Te": {"Vzz_1e21_V_per_m2": 6.83, "asymmetry": 0.0}, "O": {"Vzz_1e21_V_per_m2": -12.8, "asymmetry": 0.71, "Vzz_axis": "at 90° to its shortest bond (to Te)", "isotope": "17O", "quadrupole_coupling_size_MHz": 7.9, "highest_NQR_line_MHz": 2.19}}}, "structure": {"cell": {"a": 5.268, "c": 6.022}, "sites": [["Ra", "1a", 0, 0, 0], ["Pt", "1d", "1/3", "2/3", 0.5], ["Te", "1f", "2/3", "1/3", 0.5], ["O", "6l", 0.379, 0.01, 0.681]], "relaxed_in": "r²SCAN", "starting_structure": "a guess, made by putting other elements into another crystal's structure, with its cell estimated from like compounds, by learned potentials and a fit to DFT's volumes"}, "ground_state": {"method": "r²SCAN", "program": "dft", "energy_above_hull_meV_per_atom": 0, "magnetic_order": "none"}, "notes_on_the_results": {"notes": ["In 10²¹ V/m², Vzz comes out as +3.54 (asymmetry 0.00) at Pt. That isn't given as a value, since it's what is left of large parts that cancel, on which our codes have disagreed.", "By Löwdin's projections, O's p orbital along the axis of Vzz holds 1.87 electrons, and the two across it 1.55 each on average. These counts move charge from anions to cations, so they compare only between sites with like neighbours, and to about 0.03 electron. In our tests such counts followed large changes of a gradient, but not always those of about 10%."]}, "run_times": {"this_property": ["r²SCAN single point with electric field gradients (9 atoms, 294 k-points): 17 s on 4 vCPUs (AMD EPYC).", "r²SCAN single point (9 atoms, 294 k-points): 20 s on 4 vCPUs (Intel Xeon).", "Together these used 2.5 vCPU-minutes."]}}